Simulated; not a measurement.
{"formula": "BaZnSn", "space_group": "P4/nmm", "property": "relaxed structure and formation energy", "method": {"name": "r²SCAN", "program": "dft", "known_error": "On alloys and other crystals with few anions or none in our tests, it missed measured formation enthalpies by 0.05 eV per atom and volumes by 1.5% on average. Its competing phases and elements may have used any of our builds. Put on one zero, their energies agreed within 0.13 meV per atom in nine of ten, but about one magnetic run in fifty ended in another state."}, "notes": ["A learned potential took the relaxation's first steps, and DFT finished it. No distortion of lower symmetry was looked for, except any that an order of spins or orbitals brings, so the crystal may be unstable against one.", "The values with spin–orbit coupling rest on a further run, with no atom moved. All the others leave it out.", "The hull is built from a list of measured and predicted phases of these elements, in the same method. Most of those were relaxed by a learned potential and then loosely by DFT, which in a few left the potential's cell as it was.", "The states at the Fermi level are averaged over about 0.1 eV.", "The formation energy is relative to bcc Ba, hcp Zn and grey Sn.", "r²SCAN puts grey tin, the reference for Sn, about 0.1 eV per atom too far below white tin, the metal (against the real difference in Mehl et al., arXiv:2010.07168). So a metal's formation energy can be about 0.1 eV too high for each Sn atom, as our fit to measured intermetallics also finds, with a wide scatter. That changes its energy above the hull only where elemental Sn is a competing phase."], "caution": "Some of these results are doubtful; see the notes after them.", "values": {"formation_energy_eV_per_atom": -0.597, "energy_above_hull_meV_per_atom": 39, "cohesive_energy_eV_per_atom": 2.85, "band_gap_eV": 0.0, "states_at_fermi_level_per_eV_per_atom": 0.16, "unenhanced_sommerfeld_coefficient_mJ_per_K2_per_mol_of_atoms": 0.39, "density_g_per_cm3": 5.82, "volume_Å3_per_atom": 30.57, "magnetic_order": "none", "formation_energy_with_spin_orbit_eV_per_atom": -0.6, "band_gap_with_spin_orbit_eV": 0.0, "states_at_fermi_level_with_spin_orbit_per_eV_per_atom": 0.15, "dimensions_of_bonding": 3, "is_polar": false, "nearest_neighbours_Å": {"Zn–Sn": 2.87, "Ba–Zn": 3.39}, "neighbours": {"Ba": "4 Zn at 3.39 Å and 6 Sn (4 at 3.54, 1 at 3.86 and 1 at 3.89 Å)", "Zn": "4 Sn at 2.87 Å and 4 Ba at 3.39 Å", "Sn": "4 Zn at 2.87 Å and 6 Ba (4 at 3.54, 1 at 3.86 and 1 at 3.89 Å)"}, "shortest_distances_of_other_pairs_Å": {"Zn–Zn": 3.44}, "lowest_mixture_of_other_formulas": [{"formula": "BaSn", "space_group": "Cmcm", "share_of_atoms": 0.489, "formation_energy_eV_per_atom": -0.846, "structure_is_from": "the Materials Project"}, {"formula": "BaZn13", "space_group": "Fm-3c", "share_of_atoms": 0.311, "formation_energy_eV_per_atom": -0.216, "structure_is_from": "the Materials Project"}, {"formula": "Ba3Zn2Sn4", "space_group": "C2/m", "share_of_atoms": 0.2, "formation_energy_eV_per_atom": -0.663, "structure_is_from": "OQMD"}], "energy_above_that_mixture_meV_per_atom": 16}, "measured": ["Measured on BaZnSn (P63/mmc): volume 31.37 Å³/atom (diffraction)."], "structure": {"origin_choice": 2, "cell": {"a": 4.864, "c": 7.752}, "sites": [["Ba", "2c", 0.25, 0.25, 0.3052], ["Zn", "2a", 0.75, 0.25, 0], ["Sn", "2c", 0.25, 0.25, 0.8036]], "relaxed_in": "r²SCAN", "before_relaxation": {"source": "a calculated one from the Alexandria database", "space_group": "P4/nmm", "origin_choice": 2, "cell": {"a": 4.903, "c": 7.779}, "sites": [["Ba", "2c", 0.25, 0.25, 0.3057], ["Zn", "2a", 0.75, 0.25, 0], ["Sn", "2c", 0.25, 0.25, 0.7997]]}}, "notes_on_the_results": {"notes": ["The crystal lies 39 meV per atom above another structure of this formula, a measured one (COD 1527804) in space group P6_3/mmc. That structure has a formation energy of −0.636 eV per atom and 31.7 Å³ per atom, and is listed with 6 atoms in its primitive cell. On its own mesh of k-points, that structure's gap is zero in r²SCAN.", "No lower state came from starting with parallel spins.", "Its electrons could fill whole bands, but these overlap the next by at least 0.83 eV."]}, "run_times": {"relaxation_and_ground_state": ["The learned potential PET-MAD, first guess at the structure, which DFT may not use (6 atoms): 18 s on 4 vCPUs (AMD EPYC).", "r²SCAN single point, 5 runs (6 atoms): from 5 s (245 k-points, light settings) to 12 s (245 k-points, spin-polarised, light settings) on 4 vCPUs (Intel Xeon), summing to 45 s.", "r²SCAN relaxation (6 atoms, 216 k-points, 5 steps): 11 s on 4 vCPUs (Intel Xeon).", "r²SCAN single point with band energies, 3 runs (6 atoms, 256 k-points): from 12 s (bands at 10 k-points) to 20 s (bands at 144 k-points) on 4 vCPUs (Intel Xeon), summing to 44 s.", "r²SCAN single point with band energies (6 atoms, 256 k-points, bands at 380 k-points): 8 s on 16 vCPUs (Intel Xeon).", "r²SCAN single point with density of states (6 atoms, 108 k-points, 864-point k-mesh for the density of states): 10 s on 4 vCPUs (Intel Xeon).", "r²SCAN+SOC single point with density of states (6 atoms, 108 k-points, 864-point k-mesh for the density of states): 7 s on 16 vCPUs (AMD EPYC).", "Together these used 13 vCPU-minutes."]}}